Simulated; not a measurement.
{"material": "amorphous Al₀.₉Ti₀.₁O₁.₅₅ on GaN", "family": "amorphous insulators on GaN and silicon carbide", "design": {"channel": "GaN", "host": "Al", "guest": "Ti", "share": 0.1, "nitrogen": 0}, "what": "one periodic stack of amorphous Al₀.₉Ti₀.₁O₁.₅₅ and GaN(0001), with two interfaces", "formula": "Al44Ga120Ti5H18N120O85", "method": "Quenched from the melt with the learned potential PET-MAD, and partly relaxed in r²SCAN with the channel's inner planes held. The barriers use this stack's line-up, HSE06 edges for the channel, and dielectric-dependent PBE0 edges for the vibrating glass. The channel is two mirrored halves, whose backs are capped with hydrogen and face each other across a gap.", "check_against_measurements": {"summary": "Barriers for holes were compared with 18 photoemission values from three groups, mostly of simple oxides on GaN. A change of insulator within one group's values was 0.63 eV off, against 1.03 eV for predicting no change, but among the metal oxides alone it was hardly better than predicting no change. Barriers for electrons failed the same check (1.6 eV off, no better than no change), and oxynitrides, the interface's own dipole and the other properties are unchecked.", "properties": {"barrier for holes": {"bar": "missed, with an error in a change of 0.63 eV, where 0.5 was allowed and predicting no change gives 1.03", "least_change_taken_as_resolved": "0.65 eV"}}, "failed": {"barrier for electrons": "an error in a change of 1.63 eV, against a bar of 0.50 and 1.60 for predicting no change"}}, "known_limit": "Against 12 measured cases on GaN and SiC, ten of this method's conduction edges were within about 0.8 eV, as often high as low. MgO's was about 3 eV too low, and that of an oxide of Al and Ti 1.5 eV too high. So a change in the barrier for electrons between insulators was no better than predicting none.", "caveats": ["By our own rule, a cell is partly crystallised if its cations' strongest Bragg peak is over half a perfect crystal's. Glassy ones have 0.15 to 0.4 of it, and some lie between.", "The hybrid's gaps of these glasses can miss those of real films by about 2 eV either way. Silica's is 9.9 eV against a measured 8.9 (Afanas'ev and Stesmans, 2000), and MgO's barriers on GaN are 2.3 eV for holes and 0.1 for electrons, against a measured 1.2 and 2.8 (Supardan and colleagues, 2019)."], "why_null": "On GaN, this method put the conduction edge about 3 eV too low for MgO, and 1.5 eV too high for an oxide of Al and Ti, so it gives no barrier for electrons for insulators like those.", "against_photoemission": "This very pair wasn't compared. In the check's Al₂O₃ on GaN, the insulator's conduction edge over the channel's valence edge is 0.13 eV above the median of 3 series of measurements (whose values span 0.8 eV), and the barrier for holes is within 0.1 eV of the median of 2 series of measurements (whose values span 0.8 eV). This design may miss by another amount.", "quench_ps": 13.8, "partly_crystallised": false, "strongest_bragg_peak_of_the_cations": 0.255, "barriers_ev": {"electrons": null, "holes": 1.07}, "r2scan_gap_at_one_k_point_ev": 1.725, "largest_force_left_ev_angstrom": 0.118, "structure_from_learned_potential": {"lattice_angstrom": [[9.567, 5.524, 0.0], [-9.567, 5.524, 0.0], [0.0, 0.0, 45.652]], "sites_fractional": [["Ga", 0.9997, 0.4976, 0.6149], ["Ga", 0.16, 0.8301, 0.6108], ["Ga", 0.9955, 0.9953, 0.6157], ["Ga", 0.1576, 0.3218, 0.6148], ["Ga", 0.3248, 0.6655, 0.6147], ["Ga", 0.3219, 0.1615, 0.612], ["Ga", 0.4991, 0.4988, 0.6128], ["Ga", 0.6592, 0.8243, 0.6148], ["Ga", 0.5, 0.9996, 0.6144], ["Ga", 0.6579, 0.3249, 0.6134], ["Ga", 0.8304, 0.6693, 0.6163], ["Ga", 0.8272, 0.1665, 0.6133], ["N", 0.161, 0.6627, 0.5993], ["N", 0.3319, 0.9979, 0.6011], ["N", 0.1568, 0.1597, 0.5988], ["N", 0.3266, 0.496, 0.603], ["N", 0.4945, 0.8294, 0.6006], ["N", 0.4929, 0.3288, 0.5993], ["N", 0.6648, 0.6639, 0.5996], ["N", 0.8269, 0.996, 0.6028], ["N", 0.6619, 0.1629, 0.5988], ["N", 0.8293, 0.4977, 0.6035], ["N", 0.993, 0.8309, 0.5992], ["N", 0.9965, 0.3311, 0.5999], ["Ga", 0.1661, 0.6656, 0.557], ["Ga", 0.334, 0.0001, 0.5575], ["Ga", 0.1649, 0.1657, 0.5569], ["Ga", 0.3321, 0.4994, 0.5584], ["Ga", 0.4995, 0.8329, 0.5578], ["Ga", 0.4994, 0.3329, 0.5571], ["Ga", 0.6672, 0.6668, 0.5574], ["Ga", 0.8329, 0.9993, 0.5585], ["Ga", 0.6661, 0.1661, 0.5568], ["Ga", 0.8333, 0.5005, 0.5587], ["Ga", 0.9981, 0.8332, 0.5572], ["Ga", 0.9999, 0.3333, 0.5575], ["N", 0.0, 0.5, 0.5437], ["N", 0.1667, 0.8333, 0.5437], ["N", 0.0, 0.0, 0.5437], ["N", 0.1667, 0.3333, 0.5437], ["N", 0.3333, 0.6667, 0.5437], ["N", 0.3333, 0.1667, 0.5437], ["N", 0.5, 0.5, 0.5437], ["N", 0.6667, 0.8333, 0.5437], ["N", 0.5, 0.0, 0.5437], ["N", 0.6667, 0.3333, 0.5437], ["N", 0.8333, 0.6667, 0.5437], ["N", 0.8333, 0.1667, 0.5437], ["Ga", 0.0, 0.5, 0.5008], ["Ga", 0.1667, 0.8333, 0.5008], ["Ga", 0.0, 0.0, 0.5008], ["Ga", 0.1667, 0.3333, 0.5008], ["Ga", 0.3333, 0.6667, 0.5008], ["Ga", 0.3333, 0.1667, 0.5008], ["Ga", 0.5, 0.5, 0.5008], ["Ga", 0.6667, 0.8333, 0.5008], ["Ga", 0.5, 0.0, 0.5008], ["Ga", 0.6667, 0.3333, 0.5008], ["Ga", 0.8333, 0.6667, 0.5008], ["Ga", 0.8333, 0.1667, 0.5008], ["N", 0.1667, 0.6667, 0.4868], ["N", 0.3333, 1.0, 0.4868], ["N", 0.1667, 0.1667, 0.4868], ["N", 0.3333, 0.5, 0.4868], ["N", 0.5, 0.8333, 0.4868], ["N", 0.5, 0.3333, 0.4868], ["N", 0.6667, 0.6667, 0.4868], ["N", 0.8333, 1.0, 0.4868], ["N", 0.6667, 0.1667, 0.4868], ["N", 0.8333, 0.5, 0.4868], ["N", 0.0, 0.8333, 0.4868], ["N", 1.0, 0.3333, 0.4868], ["Ga", 0.1667, 0.6667, 0.4439], ["Ga", 0.3333, 1.0, 0.4439], ["Ga", 0.1667, 0.1667, 0.4439], ["Ga", 0.3333, 0.5, 0.4439], ["Ga", 0.5, 0.8333, 0.4439], ["Ga", 0.5, 0.3333, 0.4439], ["Ga", 0.6667, 0.6667, 0.4439], ["Ga", 0.8333, 1.0, 0.4439], ["Ga", 0.6667, 0.1667, 0.4439], ["Ga", 0.8333, 0.5, 0.4439], ["Ga", 0.0, 0.8333, 0.4439], ["Ga", 1.0, 0.3333, 0.4439], ["N", 0.0, 0.5, 0.4299], ["N", 0.1667, 0.8333, 0.4299], ["N", 0.0, 0.0, 0.4299], ["N", 0.1667, 0.3333, 0.4299], ["N", 0.3333, 0.6667, 0.4299], ["N", 0.3333, 0.1667, 0.4299], ["N", 0.5, 0.5, 0.4299], ["N", 0.6667, 0.8333, 0.4299], ["N", 0.5, 0.0, 0.4299], ["N", 0.6667, 0.3333, 0.4299], ["N", 0.8333, 0.6667, 0.4299], ["N", 0.8333, 0.1667, 0.4299], ["Ga", 0.0, 0.5, 0.387], ["Ga", 0.1667, 0.8333, 0.387], ["Ga", 0.0, 0.0, 0.387], ["Ga", 0.1667, 0.3333, 0.387], ["Ga", 0.3333, 0.6667, 0.387], ["Ga", 0.3333, 0.1667, 0.387], ["Ga", 0.5, 0.5, 0.387], ["Ga", 0.6667, 0.8333, 0.387], ["Ga", 0.5, 0.0, 0.387], ["Ga", 0.6667, 0.3333, 0.387], ["Ga", 0.8333, 0.6667, 0.387], ["Ga", 0.8333, 0.1667, 0.387], ["N", 0.1667, 0.6667, 0.373], ["N", 0.3333, 1.0, 0.373], ["N", 0.1667, 0.1667, 0.373], ["N", 0.3333, 0.5, 0.373], ["N", 0.5, 0.8333, 0.373], ["N", 0.5, 0.3333, 0.373], ["N", 0.6667, 0.6667, 0.373], ["N", 0.8333, 1.0, 0.373], ["N", 0.6667, 0.1667, 0.373], ["N", 0.8333, 0.5, 0.373], ["N", 0.0, 0.8333, 0.373], ["N", 1.0, 0.3333, 0.373], ["H", 0.3333, 1.0, 0.3507], ["H", 0.1667, 0.1667, 0.3507], ["H", 0.3333, 0.5, 0.3507], ["H", 0.5, 0.8333, 0.3507], ["H", 0.6667, 0.6667, 0.3507], ["H", 0.6667, 0.1667, 0.3507], ["H", 0.8333, 0.5, 0.3507], ["H", 0.0, 0.8333, 0.3507], ["H", 1.0, 0.3333, 0.3507], ["Ga", 0.0084, 0.5021, 0.0001], ["Ga", 0.1742, 0.8401, 0.9988], ["Ga", 0.0061, 0.0041, 0.0026], ["Ga", 0.1754, 0.3373, 0.0017], ["Ga", 0.3387, 0.6715, 0.0005], ["Ga", 0.3389, 0.1693, 0.0007], ["Ga", 0.5072, 0.5045, 0.9998], ["Ga", 0.6769, 0.837, 1.0], ["Ga", 0.5105, 0.0058, 0.001], ["Ga", 0.6724, 0.338, 0.9984], ["Ga", 0.8422, 0.6736, 0.0011], ["Ga", 0.8392, 0.171, 0.0012], ["N", 0.1717, 0.6726, 0.0138], ["N", 0.342, 0.0029, 0.0136], ["N", 0.174, 0.1709, 0.0156], ["N", 0.3395, 0.506, 0.0141], ["N", 0.5086, 0.8369, 0.0138], ["N", 0.5054, 0.3361, 0.0137], ["N", 0.6745, 0.6718, 0.0144], ["N", 0.8376, 0.004, 0.0147], ["N", 0.6735, 0.172, 0.0147], ["N", 0.8406, 0.5039, 0.013], ["N", 0.0105, 0.8396, 0.015], ["N", 0.006, 0.3355, 0.0147], ["Ga", 0.1672, 0.6677, 0.0566], ["Ga", 0.334, 0.0, 0.0567], ["Ga", 0.1678, 0.1674, 0.0576], ["Ga", 0.3344, 0.501, 0.0568], ["Ga", 0.5013, 0.8338, 0.0568], ["Ga", 0.501, 0.3337, 0.0565], ["Ga", 0.6675, 0.6675, 0.0569], ["Ga", 0.8333, 0.0003, 0.0573], ["Ga", 0.6675, 0.1677, 0.057], ["Ga", 0.8341, 0.5, 0.0563], ["Ga", 0.0018, 0.834, 0.0572], ["Ga", 0.0007, 0.3336, 0.0572], ["N", 0.0, 0.5, 0.0709], ["N", 0.1667, 0.8333, 0.0709], ["N", 0.0, 0.0, 0.0709], ["N", 0.1667, 0.3333, 0.0709], ["N", 0.3333, 0.6667, 0.0709], ["N", 0.3333, 0.1667, 0.0709], ["N", 0.5, 0.5, 0.0709], ["N", 0.6667, 0.8333, 0.0709], ["N", 0.5, 0.0, 0.0709], ["N", 0.6667, 0.3333, 0.0709], ["N", 0.8333, 0.6667, 0.0709], ["N", 0.8333, 0.1667, 0.0709], ["Ga", 0.0, 0.5, 0.1138], ["Ga", 0.1667, 0.8333, 0.1138], ["Ga", 0.0, 0.0, 0.1138], ["Ga", 0.1667, 0.3333, 0.1138], ["Ga", 0.3333, 0.6667, 0.1138], ["Ga", 0.3333, 0.1667, 0.1138], ["Ga", 0.5, 0.5, 0.1138], ["Ga", 0.6667, 0.8333, 0.1138], ["Ga", 0.5, 0.0, 0.1138], ["Ga", 0.6667, 0.3333, 0.1138], ["Ga", 0.8333, 0.6667, 0.1138], ["Ga", 0.8333, 0.1667, 0.1138], ["N", 0.1667, 0.6667, 0.1278], ["N", 0.3333, 1.0, 0.1278], ["N", 0.1667, 0.1667, 0.1278], ["N", 0.3333, 0.5, 0.1278], ["N", 0.5, 0.8333, 0.1278], ["N", 0.5, 0.3333, 0.1278], ["N", 0.6667, 0.6667, 0.1278], ["N", 0.8333, 1.0, 0.1278], ["N", 0.6667, 0.1667, 0.1278], ["N", 0.8333, 0.5, 0.1278], ["N", 0.0, 0.8333, 0.1278], ["N", 1.0, 0.3333, 0.1278], ["Ga", 0.1667, 0.6667, 0.1707], ["Ga", 0.3333, 1.0, 0.1707], ["Ga", 0.1667, 0.1667, 0.1707], ["Ga", 0.3333, 0.5, 0.1707], ["Ga", 0.5, 0.8333, 0.1707], ["Ga", 0.5, 0.3333, 0.1707], ["Ga", 0.6667, 0.6667, 0.1707], ["Ga", 0.8333, 1.0, 0.1707], ["Ga", 0.6667, 0.1667, 0.1707], ["Ga", 0.8333, 0.5, 0.1707], ["Ga", 0.0, 0.8333, 0.1707], ["Ga", 1.0, 0.3333, 0.1707], ["N", 0.0, 0.5, 0.1847], ["N", 0.1667, 0.8333, 0.1847], ["N", 0.0, 0.0, 0.1847], ["N", 0.1667, 0.3333, 0.1847], ["N", 0.3333, 0.6667, 0.1847], ["N", 0.3333, 0.1667, 0.1847], ["N", 0.5, 0.5, 0.1847], ["N", 0.6667, 0.8333, 0.1847], ["N", 0.5, 0.0, 0.1847], ["N", 0.6667, 0.3333, 0.1847], ["N", 0.8333, 0.6667, 0.1847], ["N", 0.8333, 0.1667, 0.1847], ["Ga", 0.0, 0.5, 0.2276], ["Ga", 0.1667, 0.8333, 0.2276], ["Ga", 0.0, 0.0, 0.2276], ["Ga", 0.1667, 0.3333, 0.2276], ["Ga", 0.3333, 0.6667, 0.2276], ["Ga", 0.3333, 0.1667, 0.2276], ["Ga", 0.5, 0.5, 0.2276], ["Ga", 0.6667, 0.8333, 0.2276], ["Ga", 0.5, 0.0, 0.2276], ["Ga", 0.6667, 0.3333, 0.2276], ["Ga", 0.8333, 0.6667, 0.2276], ["Ga", 0.8333, 0.1667, 0.2276], ["N", 0.1667, 0.6667, 0.2416], ["N", 0.3333, 1.0, 0.2416], ["N", 0.1667, 0.1667, 0.2416], ["N", 0.3333, 0.5, 0.2416], ["N", 0.5, 0.8333, 0.2416], ["N", 0.5, 0.3333, 0.2416], ["N", 0.6667, 0.6667, 0.2416], ["N", 0.8333, 1.0, 0.2416], ["N", 0.6667, 0.1667, 0.2416], ["N", 0.8333, 0.5, 0.2416], ["N", 0.0, 0.8333, 0.2416], ["N", 1.0, 0.3333, 0.2416], ["H", 0.3333, 1.0, 0.2639], ["H", 0.1667, 0.1667, 0.2639], ["H", 0.3333, 0.5, 0.2639], ["H", 0.5, 0.8333, 0.2639], ["H", 0.6667, 0.6667, 0.2639], ["H", 0.6667, 0.1667, 0.2639], ["H", 0.8333, 0.5, 0.2639], ["H", 0.0, 0.8333, 0.2639], ["H", 1.0, 0.3333, 0.2639], ["O", 0.0817, 0.3761, 0.7629], ["Al", 0.7027, 0.1079, 0.8372], ["Al", 0.1535, 0.1384, 0.676], ["O", 0.7156, 0.0856, 0.7032], ["O", 0.2106, 0.6007, 0.9106], ["O", 0.1841, 0.971, 0.8048], ["O", 0.9312, 0.4955, 0.7453], ["O", 0.5397, 0.3665, 0.9056], ["O", 0.3184, 0.7074, 0.6551], ["O", 0.3437, 0.385, 0.8523], ["O", 0.2434, 0.7687, 0.8271], ["O", 0.2959, 0.1362, 0.9614], ["O", 0.6349, 0.167, 0.906], ["O", 0.6321, 0.6658, 0.7667], ["O", 0.0614, 0.1641, 0.8658], ["O", 0.4613, 0.9516, 0.7882], ["Al", 0.2059, 0.5985, 0.8387], ["O", 0.6763, 0.3186, 0.9592], ["O", 0.5012, 0.7515, 0.8162], ["Al", 0.1639, 0.6239, 0.6794], ["Al", 0.0207, 0.3264, 0.9441], ["O", 0.3062, 0.1909, 0.6518], ["O", 0.8264, 0.4528, 0.8773], ["Al", 0.1746, 0.2872, 0.838], ["O", 0.1817, 0.447, 0.8207], ["Al", 0.1753, 0.6722, 0.9424], ["Al", 0.49, 0.8244, 0.6679], ["O", 0.065, 0.6896, 0.698], ["O", 0.8455, 0.1927, 0.9594], ["O", 0.523, 0.6022, 0.7065], ["O", 0.9778, 0.3067, 0.7064], ["Al", 0.6616, 0.9242, 0.7196], ["O", 0.1788, 0.2326, 0.8014], ["Al", 0.146, 0.3757, 0.7252], ["O", 0.9042, 0.7382, 0.7396], ["O", 0.9664, 0.3505, 0.909], ["Al", 0.6313, 0.3935, 0.7159], ["Al", 0.247, 0.9862, 0.7313], ["O", 0.72, 0.0104, 0.8087], ["O", 0.0216, 0.9887, 0.6557], ["Al", 0.2627, 0.136, 0.7906], ["O", 0.1017, 0.2625, 0.6535], ["O", 0.7794, 0.7996, 0.8124], ["O", 0.6013, 0.5847, 0.8499], ["Al", 0.9338, 0.3928, 0.7741], ["O", 0.192, 0.0797, 0.9142], ["Al", 0.4433, 0.5722, 0.8342], ["O", 0.8292, 0.712, 0.6561], ["Al", 0.6564, 0.322, 0.8881], ["O", 0.1482, 0.9829, 0.6991], ["O", 0.536, 0.4862, 0.6523], ["O", 0.6808, 0.8628, 0.9581], ["Al", 0.3527, 0.2996, 0.7302], ["O", 0.5162, 0.5192, 0.9614], ["O", 0.606, 0.7688, 0.6539], ["O", 0.8724, 0.7178, 0.9625], ["O", 0.4908, 0.8147, 0.7054], ["Al", 0.9885, 0.3155, 0.668], ["O", 0.785, 0.2272, 0.7605], ["Al", 0.3981, 0.6347, 0.7238], ["O", 0.5631, 0.3121, 0.8554], ["O", 0.664, 0.9424, 0.7576], ["Al", 0.0108, 0.5174, 0.8964], ["O", 0.6502, 0.1933, 0.8111], ["Al", 0.3773, 0.6425, 0.8972], ["Al", 0.1522, 0.1592, 0.9445], ["O", 0.5479, 0.0138, 0.9595], ["O", 0.9206, 0.4353, 0.8092], ["O", 0.5929, 0.26, 0.6514], ["Al", 0.4934, 0.4265, 0.8727], ["Ti", 0.6588, 0.8257, 0.7924], ["O", 0.5456, 0.3996, 0.7475], ["Al", 0.0186, 0.672, 0.7367], ["O", 0.9236, 0.8991, 0.9083], ["O", 0.0623, 0.5, 0.9612], ["O", 0.7313, 0.6192, 0.913], ["O", 0.5318, 0.9816, 0.8536], ["Al", 0.8121, 0.25, 0.7227], ["O", 0.8205, 0.2162, 0.6524], ["Al", 0.0763, 0.0208, 0.8841], ["Ti", 0.8517, 0.9844, 0.9333], ["Al", 0.642, 0.641, 0.6753], ["O", 0.0005, 0.0212, 0.9629], ["O", 0.4533, 0.5373, 0.9019], ["O", 0.4985, 0.8234, 0.9083], ["Al", 0.1136, 0.84, 0.8308], ["O", 0.0174, 0.6492, 0.9195], ["Ti", 0.8995, 0.7242, 0.9248], ["Al", 0.5614, 0.5112, 0.9268], ["O", 0.1922, 0.8407, 0.9572], ["Al", 0.6825, 0.1795, 0.9443], ["O", 0.6784, 0.4868, 0.8054], ["O", 0.1648, 0.316, 0.9612], ["Al", 0.4307, 0.8675, 0.8228], ["O", 0.4387, 0.2674, 0.797], ["O", 0.0659, 0.5514, 0.8604], ["O", 0.5399, 0.9953, 0.6547], ["Al", 0.5167, 0.8463, 0.9467], ["O", 0.3517, 0.7167, 0.9605], ["O", 0.226, 0.5446, 0.7053], ["Al", 0.4735, 0.3117, 0.6638], ["O", 0.1961, 0.2555, 0.7065], ["O", 0.1769, 0.8153, 0.7502], ["O", 0.2672, 0.1365, 0.7509], ["Al", 0.6599, 0.1626, 0.6736], ["Al", 0.5833, 0.3038, 0.8175], ["O", 0.7767, 0.0367, 0.9055], ["O", 0.7199, 0.563, 0.7013], ["Al", 0.2772, 0.004, 0.9346], ["Al", 0.9276, 0.1915, 0.888], ["O", 0.4104, 0.9973, 0.7312], ["Ti", 0.0188, 0.8213, 0.6759], ["O", 0.8389, 0.2104, 0.8586], ["O", 0.7112, 0.3023, 0.7026], ["O", 0.1256, 0.8047, 0.6501], ["Al", 0.5115, 0.9848, 0.8928], ["O", 0.9302, 0.6746, 0.8329], ["O", 0.3645, 0.7017, 0.7553], ["O", 0.4593, 0.2918, 0.7008], ["O", 0.0184, 0.1704, 0.9216], ["O", 0.1064, 0.9127, 0.8633], ["Al", 0.7568, 0.6447, 0.8272], ["Al", 0.5409, 0.4704, 0.7813], ["Al", 0.3592, 0.8561, 0.7559], ["Ti", 0.7292, 0.6909, 0.7314], ["O", 0.3639, 0.9648, 0.9092], ["O", 0.0451, 0.4886, 0.6549], ["O", 0.4136, 0.4976, 0.7984], ["O", 0.7605, 0.8433, 0.7105], ["Al", 0.6509, 0.0768, 0.7806], ["Al", 0.2342, 0.4068, 0.7844], ["O", 0.3115, 0.4254, 0.7463], ["Al", 0.9107, 0.5055, 0.8416], ["O", 0.3569, 0.6363, 0.8589]]}, "structure_after_r2scan": {"lattice_angstrom": [[9.567, 5.524, 0.0], [-9.567, 5.524, 0.0], [0.0, 0.0, 45.652]], "sites_fractional": [["Ga", 0.999, 0.4972, 0.6152], ["Ga", 0.1595, 0.8295, 0.6113], ["Ga", 0.9958, 0.9954, 0.6157], ["Ga", 0.1573, 0.3217, 0.6149], ["Ga", 0.3239, 0.6648, 0.6149], ["Ga", 0.3227, 0.1626, 0.6123], ["Ga", 0.4998, 0.4993, 0.6135], ["Ga", 0.6582, 0.8237, 0.6152], ["Ga", 0.4988, 0.9986, 0.6145], ["Ga", 0.6578, 0.3244, 0.6138], ["Ga", 0.8299, 0.6697, 0.6169], ["Ga", 0.8268, 0.1659, 0.6134], ["N", 0.1604, 0.6621, 0.5994], ["N", 0.3311, 0.998, 0.6011], ["N", 0.1574, 0.1601, 0.5989], ["N", 0.3269, 0.4959, 0.603], ["N", 0.4937, 0.8288, 0.6006], ["N", 0.4936, 0.3294, 0.5994], ["N", 0.6648, 0.6642, 0.5997], ["N", 0.8266, 0.9955, 0.6028], ["N", 0.6613, 0.1622, 0.5989], ["N", 0.8289, 0.4977, 0.6036], ["N", 0.9929, 0.8308, 0.5993], ["N", 0.9961, 0.3311, 0.5999], ["Ga", 0.1659, 0.6655, 0.5572], ["Ga", 0.3339, 0.0002, 0.5577], ["Ga", 0.1649, 0.1657, 0.5571], ["Ga", 0.3322, 0.4994, 0.5586], ["Ga", 0.4995, 0.8328, 0.558], ["Ga", 0.4994, 0.3331, 0.5573], ["Ga", 0.6673, 0.6668, 0.5576], ["Ga", 0.8327, 0.9991, 0.5587], ["Ga", 0.666, 0.1661, 0.557], ["Ga", 0.8332, 0.5006, 0.559], ["Ga", 0.9981, 0.8331, 0.5574], ["Ga", 0.9999, 0.3334, 0.5576], ["N", 0.0, 0.5, 0.5437], ["N", 0.1667, 0.8333, 0.5437], ["N", 0.0, 0.0, 0.5437], ["N", 0.1667, 0.3333, 0.5437], ["N", 0.3333, 0.6667, 0.5437], ["N", 0.3333, 0.1667, 0.5437], ["N", 0.5, 0.5, 0.5437], ["N", 0.6667, 0.8333, 0.5437], ["N", 0.5, 0.0, 0.5437], ["N", 0.6667, 0.3333, 0.5437], ["N", 0.8333, 0.6667, 0.5437], ["N", 0.8333, 0.1667, 0.5437], ["Ga", 0.0, 0.5, 0.5008], ["Ga", 0.1667, 0.8333, 0.5008], ["Ga", 0.0, 0.0, 0.5008], ["Ga", 0.1667, 0.3333, 0.5008], ["Ga", 0.3333, 0.6667, 0.5008], ["Ga", 0.3333, 0.1667, 0.5008], ["Ga", 0.5, 0.5, 0.5008], ["Ga", 0.6667, 0.8333, 0.5008], ["Ga", 0.5, 0.0, 0.5008], ["Ga", 0.6667, 0.3333, 0.5008], ["Ga", 0.8333, 0.6667, 0.5008], ["Ga", 0.8333, 0.1667, 0.5008], ["N", 0.1667, 0.6667, 0.4868], ["N", 0.3333, 1.0, 0.4868], ["N", 0.1667, 0.1667, 0.4868], ["N", 0.3333, 0.5, 0.4868], ["N", 0.5, 0.8333, 0.4868], ["N", 0.5, 0.3333, 0.4868], ["N", 0.6667, 0.6667, 0.4868], ["N", 0.8333, 1.0, 0.4868], ["N", 0.6667, 0.1667, 0.4868], ["N", 0.8333, 0.5, 0.4868], ["N", 0.0, 0.8333, 0.4868], ["N", 1.0, 0.3333, 0.4868], ["Ga", 0.1667, 0.6667, 0.4439], ["Ga", 0.3333, 1.0, 0.4439], ["Ga", 0.1667, 0.1667, 0.4439], ["Ga", 0.3333, 0.5, 0.4439], ["Ga", 0.5, 0.8333, 0.4439], ["Ga", 0.5, 0.3333, 0.4439], ["Ga", 0.6667, 0.6667, 0.4439], ["Ga", 0.8333, 1.0, 0.4439], ["Ga", 0.6667, 0.1667, 0.4439], ["Ga", 0.8333, 0.5, 0.4439], ["Ga", 0.0, 0.8333, 0.4439], ["Ga", 1.0, 0.3333, 0.4439], ["N", 0.0, 0.5, 0.4299], ["N", 0.1667, 0.8333, 0.4299], ["N", 0.0, 0.0, 0.4299], ["N", 0.1667, 0.3333, 0.4299], ["N", 0.3333, 0.6667, 0.4299], ["N", 0.3333, 0.1667, 0.4299], ["N", 0.5, 0.5, 0.4299], ["N", 0.6667, 0.8333, 0.4299], ["N", 0.5, 0.0, 0.4299], ["N", 0.6667, 0.3333, 0.4299], ["N", 0.8333, 0.6667, 0.4299], ["N", 0.8333, 0.1667, 0.4299], ["Ga", 0.0, 0.5, 0.387], ["Ga", 0.1667, 0.8333, 0.387], ["Ga", 0.0, 0.0, 0.387], ["Ga", 0.1667, 0.3333, 0.387], ["Ga", 0.3333, 0.6667, 0.387], ["Ga", 0.3333, 0.1667, 0.387], ["Ga", 0.5, 0.5, 0.387], ["Ga", 0.6667, 0.8333, 0.387], ["Ga", 0.5, 0.0, 0.387], ["Ga", 0.6667, 0.3333, 0.387], ["Ga", 0.8333, 0.6667, 0.387], ["Ga", 0.8333, 0.1667, 0.387], ["N", 0.1667, 0.6667, 0.373], ["N", 0.3333, 1.0, 0.373], ["N", 0.1667, 0.1667, 0.373], ["N", 0.3333, 0.5, 0.373], ["N", 0.5, 0.8333, 0.373], ["N", 0.5, 0.3333, 0.373], ["N", 0.6667, 0.6667, 0.373], ["N", 0.8333, 1.0, 0.373], ["N", 0.6667, 0.1667, 0.373], ["N", 0.8333, 0.5, 0.373], ["N", 0.0, 0.8333, 0.373], ["N", 1.0, 0.3333, 0.373], ["H", 0.3333, 1.0, 0.3507], ["H", 0.1667, 0.1667, 0.3507], ["H", 0.3333, 0.5, 0.3507], ["H", 0.5, 0.8333, 0.3507], ["H", 0.6667, 0.6667, 0.3507], ["H", 0.6667, 0.1667, 0.3507], ["H", 0.8333, 0.5, 0.3507], ["H", 0.0, 0.8333, 0.3507], ["H", 1.0, 0.3333, 0.3507], ["Ga", 0.0075, 0.5021, 1.0], ["Ga", 0.1731, 0.8397, 0.9986], ["Ga", 0.0047, 0.004, 0.0022], ["Ga", 0.1742, 0.3373, 0.0015], ["Ga", 0.3377, 0.6716, 0.0002], ["Ga", 0.3371, 0.1688, 0.0004], ["Ga", 0.5061, 0.5041, 0.9997], ["Ga", 0.6752, 0.8367, 0.9997], ["Ga", 0.5098, 0.0059, 0.0008], ["Ga", 0.671, 0.3376, 0.9983], ["Ga", 0.8412, 0.6737, 0.0007], ["Ga", 0.8379, 0.1712, 0.001], ["N", 0.1711, 0.6726, 0.0138], ["N", 0.3411, 0.0027, 0.0135], ["N", 0.1727, 0.1707, 0.0154], ["N", 0.3387, 0.5061, 0.0139], ["N", 0.5076, 0.837, 0.0138], ["N", 0.5041, 0.3355, 0.0136], ["N", 0.6736, 0.6719, 0.0143], ["N", 0.8362, 0.0038, 0.0145], ["N", 0.6726, 0.1719, 0.0147], ["N", 0.8397, 0.5041, 0.0128], ["N", 0.0098, 0.8398, 0.0147], ["N", 0.0051, 0.3355, 0.0147], ["Ga", 0.1671, 0.6678, 0.0565], ["Ga", 0.334, 0.0, 0.0565], ["Ga", 0.1677, 0.1674, 0.0574], ["Ga", 0.3342, 0.501, 0.0567], ["Ga", 0.5012, 0.8339, 0.0566], ["Ga", 0.5007, 0.3335, 0.0563], ["Ga", 0.6675, 0.6675, 0.0567], ["Ga", 0.8331, 0.0003, 0.0571], ["Ga", 0.6673, 0.1677, 0.0569], ["Ga", 0.8339, 0.5001, 0.0561], ["Ga", 0.0018, 0.8341, 0.057], ["Ga", 0.0006, 0.3336, 0.0571], ["N", 0.0, 0.5, 0.0709], ["N", 0.1667, 0.8333, 0.0709], ["N", 0.0, 0.0, 0.0709], ["N", 0.1667, 0.3333, 0.0709], ["N", 0.3333, 0.6667, 0.0709], ["N", 0.3333, 0.1667, 0.0709], ["N", 0.5, 0.5, 0.0709], ["N", 0.6667, 0.8333, 0.0709], ["N", 0.5, 0.0, 0.0709], ["N", 0.6667, 0.3333, 0.0709], ["N", 0.8333, 0.6667, 0.0709], ["N", 0.8333, 0.1667, 0.0709], ["Ga", 0.0, 0.5, 0.1138], ["Ga", 0.1667, 0.8333, 0.1138], ["Ga", 0.0, 0.0, 0.1138], ["Ga", 0.1667, 0.3333, 0.1138], ["Ga", 0.3333, 0.6667, 0.1138], ["Ga", 0.3333, 0.1667, 0.1138], ["Ga", 0.5, 0.5, 0.1138], ["Ga", 0.6667, 0.8333, 0.1138], ["Ga", 0.5, 0.0, 0.1138], ["Ga", 0.6667, 0.3333, 0.1138], ["Ga", 0.8333, 0.6667, 0.1138], ["Ga", 0.8333, 0.1667, 0.1138], ["N", 0.1667, 0.6667, 0.1278], ["N", 0.3333, 1.0, 0.1278], ["N", 0.1667, 0.1667, 0.1278], ["N", 0.3333, 0.5, 0.1278], ["N", 0.5, 0.8333, 0.1278], ["N", 0.5, 0.3333, 0.1278], ["N", 0.6667, 0.6667, 0.1278], ["N", 0.8333, 1.0, 0.1278], ["N", 0.6667, 0.1667, 0.1278], ["N", 0.8333, 0.5, 0.1278], ["N", 0.0, 0.8333, 0.1278], ["N", 1.0, 0.3333, 0.1278], ["Ga", 0.1667, 0.6667, 0.1707], ["Ga", 0.3333, 1.0, 0.1707], ["Ga", 0.1667, 0.1667, 0.1707], ["Ga", 0.3333, 0.5, 0.1707], ["Ga", 0.5, 0.8333, 0.1707], ["Ga", 0.5, 0.3333, 0.1707], ["Ga", 0.6667, 0.6667, 0.1707], ["Ga", 0.8333, 1.0, 0.1707], ["Ga", 0.6667, 0.1667, 0.1707], ["Ga", 0.8333, 0.5, 0.1707], ["Ga", 0.0, 0.8333, 0.1707], ["Ga", 1.0, 0.3333, 0.1707], ["N", 0.0, 0.5, 0.1847], ["N", 0.1667, 0.8333, 0.1847], ["N", 0.0, 0.0, 0.1847], ["N", 0.1667, 0.3333, 0.1847], ["N", 0.3333, 0.6667, 0.1847], ["N", 0.3333, 0.1667, 0.1847], ["N", 0.5, 0.5, 0.1847], ["N", 0.6667, 0.8333, 0.1847], ["N", 0.5, 0.0, 0.1847], ["N", 0.6667, 0.3333, 0.1847], ["N", 0.8333, 0.6667, 0.1847], ["N", 0.8333, 0.1667, 0.1847], ["Ga", 0.0, 0.5, 0.2276], ["Ga", 0.1667, 0.8333, 0.2276], ["Ga", 0.0, 0.0, 0.2276], ["Ga", 0.1667, 0.3333, 0.2276], ["Ga", 0.3333, 0.6667, 0.2276], ["Ga", 0.3333, 0.1667, 0.2276], ["Ga", 0.5, 0.5, 0.2276], ["Ga", 0.6667, 0.8333, 0.2276], ["Ga", 0.5, 0.0, 0.2276], ["Ga", 0.6667, 0.3333, 0.2276], ["Ga", 0.8333, 0.6667, 0.2276], ["Ga", 0.8333, 0.1667, 0.2276], ["N", 0.1667, 0.6667, 0.2416], ["N", 0.3333, 1.0, 0.2416], ["N", 0.1667, 0.1667, 0.2416], ["N", 0.3333, 0.5, 0.2416], ["N", 0.5, 0.8333, 0.2416], ["N", 0.5, 0.3333, 0.2416], ["N", 0.6667, 0.6667, 0.2416], ["N", 0.8333, 1.0, 0.2416], ["N", 0.6667, 0.1667, 0.2416], ["N", 0.8333, 0.5, 0.2416], ["N", 0.0, 0.8333, 0.2416], ["N", 1.0, 0.3333, 0.2416], ["H", 0.3333, 1.0, 0.2639], ["H", 0.1667, 0.1667, 0.2639], ["H", 0.3333, 0.5, 0.2639], ["H", 0.5, 0.8333, 0.2639], ["H", 0.6667, 0.6667, 0.2639], ["H", 0.6667, 0.1667, 0.2639], ["H", 0.8333, 0.5, 0.2639], ["H", 0.0, 0.8333, 0.2639], ["H", 1.0, 0.3333, 0.2639], ["O", 0.078, 0.3724, 0.7626], ["Al", 0.7005, 0.1089, 0.8367], ["Al", 0.1555, 0.1407, 0.6758], ["O", 0.7131, 0.0725, 0.7021], ["O", 0.2079, 0.5998, 0.9103], ["O", 0.186, 0.9735, 0.8046], ["O", 0.9348, 0.5045, 0.7467], ["O", 0.5381, 0.3679, 0.9051], ["O", 0.3144, 0.7044, 0.6552], ["O", 0.3399, 0.3853, 0.8524], ["O", 0.2414, 0.7688, 0.8265], ["O", 0.2914, 0.1338, 0.9612], ["O", 0.6304, 0.1663, 0.9055], ["O", 0.6279, 0.6651, 0.7673], ["O", 0.0585, 0.1639, 0.8656], ["O", 0.461, 0.9499, 0.7873], ["Al", 0.2027, 0.5985, 0.8383], ["O", 0.673, 0.3174, 0.9591], ["O", 0.5022, 0.7529, 0.8159], ["Al", 0.1598, 0.6237, 0.6796], ["Al", 0.0181, 0.3267, 0.9438], ["O", 0.309, 0.1952, 0.6519], ["O", 0.8227, 0.4526, 0.8767], ["Al", 0.1717, 0.2874, 0.8377], ["O", 0.1774, 0.4459, 0.8205], ["Al", 0.1726, 0.6714, 0.9419], ["Al", 0.4854, 0.8209, 0.6682], ["O", 0.064, 0.6928, 0.6985], ["O", 0.8433, 0.1942, 0.9593], ["O", 0.5127, 0.5897, 0.7067], ["O", 0.9738, 0.2997, 0.7064], ["Al", 0.6572, 0.9115, 0.7193], ["O", 0.1778, 0.2329, 0.8012], ["Al", 0.1422, 0.3729, 0.7252], ["O", 0.8984, 0.7375, 0.7405], ["O", 0.9622, 0.3505, 0.9088], ["Al", 0.6336, 0.388, 0.7163], ["Al", 0.2519, 0.9914, 0.7308], ["O", 0.7199, 0.0125, 0.8084], ["O", 0.0247, 0.9905, 0.6554], ["Al", 0.2626, 0.1377, 0.79], ["O", 0.1008, 0.2629, 0.6534], ["O", 0.7808, 0.8016, 0.8128], ["O", 0.5985, 0.5852, 0.8497], ["Al", 0.9322, 0.3938, 0.7737], ["O", 0.1883, 0.0789, 0.9138], ["Al", 0.4413, 0.5738, 0.8339], ["O", 0.8315, 0.715, 0.6564], ["Al", 0.6526, 0.3211, 0.8874], ["O", 0.1505, 0.9855, 0.6987], ["O", 0.5396, 0.4885, 0.6526], ["O", 0.6778, 0.8619, 0.9579], ["Al", 0.3549, 0.3049, 0.7295], ["O", 0.5138, 0.5166, 0.9613], ["O", 0.6023, 0.7673, 0.6539], ["O", 0.8724, 0.7197, 0.9622], ["O", 0.4854, 0.8066, 0.7055], ["Al", 0.9866, 0.3143, 0.6682], ["O", 0.7835, 0.2259, 0.7601], ["Al", 0.3909, 0.6266, 0.7242], ["O", 0.5579, 0.31, 0.8549], ["O", 0.6668, 0.9412, 0.7569], ["Al", 0.0061, 0.5167, 0.8959], ["O", 0.6455, 0.1911, 0.8105], ["Al", 0.3741, 0.6428, 0.8967], ["Al", 0.1496, 0.1595, 0.944], ["O", 0.5473, 0.014, 0.9594], ["O", 0.9161, 0.4314, 0.8091], ["O", 0.594, 0.2597, 0.6518], ["Al", 0.4903, 0.4264, 0.8722], ["Ti", 0.6616, 0.8285, 0.7926], ["O", 0.5531, 0.4101, 0.7472], ["Al", 0.0185, 0.6781, 0.7374], ["O", 0.9208, 0.8999, 0.908], ["O", 0.0599, 0.5002, 0.9611], ["O", 0.7275, 0.6208, 0.9131], ["O", 0.5291, 0.9813, 0.8529], ["Al", 0.8064, 0.2317, 0.7224], ["O", 0.8189, 0.2128, 0.6524], ["Al", 0.073, 0.0201, 0.8836], ["Ti", 0.8491, 0.9843, 0.9331], ["Al", 0.6427, 0.6449, 0.6769], ["O", 0.9979, 0.0226, 0.9627], ["O", 0.4492, 0.5374, 0.9018], ["O", 0.4952, 0.8241, 0.9078], ["Al", 0.112, 0.841, 0.8302], ["O", 0.0136, 0.6479, 0.9192], ["Ti", 0.8967, 0.7243, 0.9244], ["Al", 0.5571, 0.5107, 0.9265], ["O", 0.1899, 0.8394, 0.9571], ["Al", 0.6799, 0.1796, 0.9437], ["O", 0.6762, 0.487, 0.8058], ["O", 0.1613, 0.3155, 0.9611], ["Al", 0.4287, 0.8671, 0.8221], ["O", 0.4391, 0.2707, 0.796], ["O", 0.0635, 0.5523, 0.8601], ["O", 0.5349, 0.9919, 0.6547], ["Al", 0.5142, 0.8466, 0.9461], ["O", 0.3501, 0.717, 0.9603], ["O", 0.2194, 0.5405, 0.705], ["Al", 0.4768, 0.3144, 0.6644], ["O", 0.1977, 0.2577, 0.706], ["O", 0.1775, 0.8224, 0.7501], ["O", 0.2719, 0.1414, 0.7502], ["Al", 0.6574, 0.157, 0.6735], ["Al", 0.581, 0.3032, 0.8172], ["O", 0.7745, 0.0382, 0.9057], ["O", 0.7181, 0.556, 0.701], ["Al", 0.2721, 0.0023, 0.9342], ["Al", 0.9247, 0.1919, 0.8877], ["O", 0.4125, 0.9972, 0.7303], ["Ti", 0.02, 0.8228, 0.676], ["O", 0.8361, 0.2099, 0.8584], ["O", 0.7091, 0.2918, 0.7032], ["O", 0.1262, 0.802, 0.6503], ["Al", 0.5062, 0.9844, 0.8921], ["O", 0.9289, 0.675, 0.8323], ["O", 0.3571, 0.6986, 0.755], ["O", 0.4608, 0.2882, 0.7013], ["O", 0.0154, 0.171, 0.9214], ["O", 0.1027, 0.912, 0.8628], ["Al", 0.7549, 0.645, 0.8273], ["Al", 0.537, 0.4683, 0.7819], ["Al", 0.3578, 0.8557, 0.7552], ["Ti", 0.7201, 0.6756, 0.7325], ["O", 0.3593, 0.9634, 0.9089], ["O", 0.0399, 0.4871, 0.6553], ["O", 0.41, 0.4974, 0.7984], ["O", 0.747, 0.822, 0.7085], ["Al", 0.6496, 0.0758, 0.78], ["Al", 0.2309, 0.4065, 0.7844], ["O", 0.3099, 0.4272, 0.746], ["Al", 0.9084, 0.5056, 0.841], ["O", 0.3538, 0.637, 0.8584]]}, "definitions": "The barrier for holes is the channel's valence edge less the insulator's, and that for electrons is the insulator's conduction edge less the channel's. By our own rule, the glass's valence edge passes over one filled level for every 20 anions, which in oxides usually puts it 0.2 to 0.7 eV under the highest, and with nitrogen can put it further. Its conduction edge passes over up to as many empty levels that are spread over fewer than ten atoms.", "run_times": ["r²SCAN and HSE06 on the channel's crystal (4 atoms): 11 s on 16 vCPUs (Intel Xeon).", "melt, quench and vibrations of the glass with PET-MAD, 6 runs (125 atoms): 1,057 to 2,979 s each on 4 vCPUs (AMD EPYC, Intel Xeon).", "r²SCAN relaxation of the glass in the DFT code, 6 runs (125 atoms): 115 to 722 s each on 16 vCPUs (AMD EPYC, Intel Xeon).", "levels of the glass in the DFT code, once with HSE06 and twice with dielectric-dependent PBE0, 6 runs (125 atoms): 191 to 329 s each on 16 vCPUs (AMD EPYC).", "melt and quench of the insulator on the channel with PET-MAD, 10 runs (302 atoms): 1,320 to 2,757 s each on 16 vCPUs (AMD EPYC).", "r²SCAN relaxation of the stack in the DFT code, 10 runs (392 atoms): 227 to 658 s each on 16 vCPUs (AMD EPYC, Intel Xeon)."]}